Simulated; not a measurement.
{"formula": "Pb2O(SO4)", "space_group": "C2/m", "property": "refractive index and optical absorption", "method": {"name": "r²SCAN by independent particles, moved to HSE06's gap, without excitons, local fields, phonons or spin–orbit coupling", "program": "dft", "known_error": "In our tests on 54 crystals with direct gaps over 1.2 eV, it missed the refractive index measured below the gap by 3% on average, while Abbe numbers were about a quarter too high, and absorption near the edge was often only half the measured."}, "notes": ["If p, d or f levels of Pb form a band edge, spin–orbit coupling mixes them, which can shrink the spread between polarisations.", "Coordinates of k are in the reciprocal axes of the conventional cell.", "The remaining notes are on the crystal's structure and ground state.", "The gap in r²SCAN is typically 20 to 30% too narrow, by our tests.", "With spin–orbit coupling a gap in r²SCAN is usually too narrow, so it needn't be nearer the real one than the gap without."], "caution": "Some of these results are doubtful; see the notes after them.", "structure": {"cell": {"a": 13.809, "b": 5.704, "c": 7.077, "beta": 115.48}, "sites": [["Pb", "4i", 0.0265, 0, 0.2723], ["Pb", "4i", 0.3538, 0, 0.8957], ["S", "4i", 0.3315, 0, 0.3418], ["O", "4g", 0, 0.2471, 0], ["O", "4i", 0.2146, 0, 0.2871], ["O", "4i", 0.3946, 0, 0.5722], ["O", "8j", 0.1429, 0.2882, 0.7504]], "relaxed_in": "r²SCAN", "starting_structure": "a measured one from the Crystallography Open Database"}, "values": {"refractive_index_at_long_wavelengths": 1.95, "electronic_permittivity": 3.81, "refractive_index_at_589_nm": 1.99, "refractive_index_at_589_nm_by_polarisation": {"nearly perpendicular to the bc plane": 1.96, "along b": 1.99, "at 5° from c": 2.03}, "birefringence_at_long_wavelengths": 0.069, "birefringence_at_589_nm": 0.075, "abbe_number": 31, "onset_of_direct_absorption_at_1_per_μm_eV": 4.58, "onset_above_band_gap_eV": 0.28, "onset_of_direct_absorption_at_10_per_μm_eV": 5.38, "direct_absorption_at_589_nm_per_μm": 0, "efficiency_of_an_ideal_solar_cell_0.5_μm_thick_by_direct_absorption_percent": 0.0}, "measured": ["Measured: refractive index 2.036 (visible-light mineral optics).", "Measured: refractive index 1.928 (visible-light mineral optics).", "Measured: refractive index 2.007 (lanarkite, at 589 nm).", "Measured: refractive index 1.99 (lanarkite, at 589 nm, single tabulated index)."], "ground_state": {"method": "r²SCAN", "program": "dft", "energy_above_hull_meV_per_atom": 0, "magnetic_order": "none"}, "notes_on_the_results": {"notes": ["Every transition is moved up by 0.79 eV, which makes the least direct gap 4.50 eV, as in HSE06. The band gap in HSE06 is 4.30 eV, and without phonons nothing is absorbed between the two.", "The transition across r²SCAN's least direct gap, at the zone-boundary point k = (1, 0, −0.5), is allowed: its Kane energy 2|p|²/m is 1.03 eV, as a mean over polarisations.", "Some polarisation reaches 1 per μm at 4.51 eV, and at 5.20 eV all of them do, a spread of 0.69 eV. The first polarisation lies at 45° from a and the last at 30° from a, 75° apart.", "Up to 11 eV, the mean ε₂, smoothed, has a peak of 5.9 at 7.8 eV.", "Spin–orbit coupling, which is left out, narrows the least direct gap by 0.18 eV, and may move the onsets by as much.", "The onsets share the error of HSE06's gap. In our tests on crystals other than halides to which it gave 4 to 6 eV, HSE06 missed 14 measured band gaps by 0.4 eV on average, nearly always too narrow, and 28 edges of absorption by as much, either way."]}, "run_times": {"this_property": ["HSE06 single point with band energies (16 atoms, 30 k-points, bands at 5 k-points): 18 s on 16 vCPUs (AMD EPYC).", "r²SCAN single point with independent-particle optics, 2 runs (16 atoms, 72 k-points): 20 s (1 k-point for the optics, 30 empty bands) and 10 min (53 empty bands) on 4 vCPUs (AMD EPYC).", "Together these used 48 vCPU-minutes."]}}